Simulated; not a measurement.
{"formula": "CuNiCoF6", "space_group": "C2/c", "property": "band gap and magnetic moments under pressure", "method": {"name": "r²SCAN+U (U = 2.4 eV on Ni and 2.3 eV on Co), from cells of slightly less and more volume with the shape and atoms relaxed, at 0 K", "program": "dft", "known_error": "In our tests of r²SCAN on nine mostly stiff crystals without moments, the gap's dE/d ln V was on average 1.0 eV from the measured one and its dE/dP 7 meV per GPa, though a soft crystal's error per GPa can be many times that, and those tests say nothing of a magnet's slopes."}, "notes": ["The remaining notes are on the crystal's structure and ground state.", "r²SCAN+U can choose the wrong magnetic order, or give one to a crystal that really has none."], "caution": "Some of these results are doubtful; see the notes after them.", "values": {"gap_slope_with_pressure_meV_per_GPa": -29.8, "gap_slope_with_log_volume_eV": 2.8, "least_direct_gap_slope_with_log_volume_eV": null, "log_moment_slope_with_log_volume": 0.03, "hydrostatic_bulk_modulus_GPa": 93.8}, "structure": {"cell": {"a": 5.045, "b": 9.047, "c": 8.859, "beta": 91.56}, "sites": [["Cu", "4a", 0, 0, 0], ["Ni", "4e", 0, 0.3472, 0.25], ["Co", "4e", 0, 0.6791, 0.25], ["F", "8f", 0.1678, 0.1489, 0.8754], ["F", "8f", 0.1734, 0.1866, 0.3664], ["F", "8f", 0.1772, 0.4923, 0.8718]], "relaxed_in": "r²SCAN+U (U = 2.4 eV on Ni and 2.3 eV on Co)", "starting_structure": "a calculated one from the Alexandria database"}, "ground_state": {"method": "r²SCAN+U", "program": "dft", "energy_above_hull_meV_per_atom": 48, "band_gap_eV": 0.99, "magnetic_order": "ferrimagnetic", "kind_of_order_is_decided_in_this_method": false}, "notes_on_the_results": {"notes": ["With 2% less and more volume (steps of 0.02 in ln V), and the shape and atoms relaxed, in the same magnetic order, the pressure changes by +2.00 and −1.75 GPa, which is a bulk modulus of 93.8 GPa. Each 1% of volume changes a by 0.17%, b by 0.24% and c by 0.60%, and the angles too.", "The r²SCAN+U gap changes by −52 meV when squeezed and by +60 meV when stretched, so dE/d ln V is 2.80 eV and dE/dP is −29.8 meV per GPa.", "The least direct gap changes by −54 meV when squeezed and by +62 meV when stretched. Those make no single slope. The squeezed side alone gives a dE/d ln V of 2.71 eV and the stretched side 3.12, and neither counts as a result.", "The integral of the spin density's size, which is 0.65 μB per atom, changes by −0.06% when squeezed and by +0.05% when stretched, so d ln m/d ln V is 0.03. The net moment doesn't change.", "The remaining notes are on the crystal's structure and ground state.", "The crystal's relaxation began in space group P-31c with 18 atoms in the primitive cell, and didn't keep that symmetry.", "The magnetic order is undecided, since the states that were compared may fill their orbitals differently.", "The crystal has moments on Cu, which has no U, and in our tests on such compounds the gap in r²SCAN+U was typically a third of HSE06's."]}, "run_times": {"this_property": ["r²SCAN+U relaxation in a fixed cell, 7 runs (36 atoms, 90 k-points, spin-polarised): from 80 s (3 steps) to 4.7 min (4 steps) on 16 vCPUs, summing to 18 min.", "r²SCAN+U single point, 3 runs (18 atoms, spin-polarised): from 17 s (180 k-points) to 26 s (245 k-points) on 16 vCPUs (AMD EPYC), summing to 64 s.", "r²SCAN+U single point with band energies, 3 runs (18 atoms, bands at 49 k-points, spin-polarised): from 19 s (180 k-points) to 26 s (245 k-points) on 16 vCPUs (AMD EPYC), summing to 68 s.", "Together these used 5.3 vCPU-hours."]}}